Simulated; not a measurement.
{"step": "Nb(CH3)3* → Nb(CH3)2* + CH3*", "face": "NbSi₂(10-12)", "about": "Part of a network of reactions for the thermal atomic layer deposition of NbSi2 on itself. The slab was cut from the crystal at rev-vdW-DF2's lattice (a = 4.810, c = 6.607 Å), and is 7.6 Å thick, with its lowest 52% of atoms held and Si outermost. In rev-vdW-DF2 it had the lowest surface energy, by only 1 to 3%, of 24 endings of 6 low-index faces that aren't polar, each in its smallest cell, at chemical potentials midway between those of the film's equilibria with its two neighbouring solids. In rev-vdW-DF2's tests of this slab with Cl, CO and an adatom, a finer k-mesh than the energies' moved an energy of adsorption by up to 0.006 eV (0.5%), a wider cell (where the site was the same) by 0.01 eV (1.0%), and more held layers by 0.03 eV (2.5%), where the percentages are of those energies' mean size.", "method": "Plane-wave PAW DFT in our DFT code. rev-vdW-DF2 made the structures and vibrations, from starts that learned potentials proposed, and r²SCAN+rVV10, optB88-vdW and RPBE are single points on those structures. optB88-vdW is close kin to rev-vdW-DF2, so their agreement shows little, and RPBE has no dispersion, so it binds large fragments too weakly. A star marks what is adsorbed. Each fragment is alone in its cell on a clean face, where a film that grows is crowded and rough. Energies are electronic, with no zero-point energy unless they say so. The slab is Nb27Si60, with its lowest 45 atoms held, in a cell of 1.53 nm² by 25 Å, with a dipole correction. Its k-mesh is 2×2 shifted for structures and 3×3 shifted for energies, which are extrapolated from a Gaussian smearing of 0.2 eV. Each energy had a search for lower electronic states. rev-vdW-DF2's also tested for a magnet, and the other methods have spin only where it found one. Wavenumbers are with the slab held still, so by the reduced mass the stretch of a bond to one of its atoms is too low, by up to about half where that atom is much the lighter. Reactants and products are each at their lowest found, and apart, from runs that aren't among those timed here. Atoms count as bonded within 1.22 times the sum of their covalent radii plus 0.1 Å, and hollows of different stacking aren't told apart.", "search": "The learned potential PET-MAD began 18 scans and 40 guesses with the bonds half made, and refined the lowest, which it also tried at 24 other places. Another learned potential climbed from 32 copies of the lowest tops. DFT tried 1 of the lowest paths, and a lower one may exist. Moves between sites and conformers are taken to be faster than the step. One calculator jumped between all these structures, which is the likely cause of any warning on its trajectory's energy.", "known_errors": ["Against 15 barriers of small molecules on Ru, Rh, Ir and NiAl, derived from measurements (three are those of functionals that match molecular beams, one of them RPBE), the mean absolute error was 0.41 eV (46% of the mean size) in rev-vdW-DF2, 0.50 (55%) in r²SCAN+rVV10, 0.35 (39%) in optB88-vdW and 0.16 (18%) in RPBE. On average rev-vdW-DF2 put the 7 from the gas 0.56 eV (77%) too low, the 5 splittings on the surface 0.29 eV (31%) too low and the 3 recombinations 0.28 eV (22%) too high. In rev-vdW-DF2, 29 differences between them of over 0.2 eV (0.87 on average) were 58% off, and 86% had the right sign. So rev-vdW-DF2 missed our pass mark (0.2 eV and 25%, with differences under 50% off and 85% right in sign). RPBE met it. Trends between faces are barely tested. No measured case had a halogen, a precursor or a large ligand, or was on Mo or a silicide.", "In all 26 whole reactions that were checked against tabulated enthalpies (of metal halides, carbonyls and RuO₄), all four methods put the way from the gaseous precursor to the film too far uphill, by a mean 1.6 to 1.9 eV a molecule (47% to 57% of the mean size). Their spread doesn't show this error, and how it's shared among the steps is unknown.", "A random 162 steps were searched again on PET-MAD alone, about three times as hard and from another seed. In rev-vdW-DF2 its top was over 0.1 eV lower (about 14% of a typical barrier) in 24, and that much higher in 11. Only 10 of the lower ones were converged saddles that lead to the products, and those were at most 0.5 eV lower.", "As a test of the program alone, VASP made r²SCAN+rVV10 single points on the same structures for 1099 steps of smaller fragments without spin. Its barriers differed from our DFT code's by a mean 0.004 eV (0.6% of their mean size), and by at most 0.03."], "outcome": "On the lowest proposed path DFT couldn't converge this step's saddle, so the barrier is only an estimate, which may be too high or too low. The top is no stationary point: DFT relaxed it with its reacting coordinates held where PET-MAD's path was highest, and with springs on any other bond within the adsorbate that was about to part. ", "reaction_energy_eV": {"rev-vdW-DF2": -0.83, "r²SCAN+rVV10": -0.85, "optB88-vdW": -0.76, "RPBE": -0.8, "range": "0.09 eV, 11% of their mean size (0.09 eV without RPBE)", "signs": "agree"}, "in_rev-vdW-DF2": {"apart": {"Nb(CH3)3*": "Nb to 2 Nb and 4 Si; C to 1 Nb (×2); H to 1 Nb (×2)", "Nb(CH3)2*": "Nb to 2 Nb and 5 Si; C to 1 Si; C to 1 Nb", "CH3*": "C to 1 Nb and 1 Si; H to 1 Nb"}, "at_the_top": {"bonds_to_the_slab_Å": {"Nb1–Si(s)": [2.58, 2.66, 2.68, 2.7, 2.95], "Nb1–Nb(s)": [3.0, 3.31], "C2–Si(s)": [1.95], "C6–Nb(s)": [2.58], "H9–Nb(s)": [2.23]}, "own_bonds_Å": {"Nb1–C6": 2.27, "Nb1–C10": 2.23}, "bader_charge_e": -0.36, "bader_charges_e": {"Nb1": 1.24, "C2": -0.71, "C6": -0.48, "C10": -0.45}, "work_function_eV": {"clean": 4.98, "with_it": 4.6}, "d_band_centre_of_the_bonded_atoms_when_clean_eV": 0.64, "largest_move_of_a_slab_atom_Å": 0.39, "wavenumbers_cm-1": "61i 73 83 97 119 134 146 180 205 225 278 295 408 417 454 470 499 576 642 651 707 1103 1216 1255 1307 1324 1363 1374 1383 1394 2629 2698 2900 2911 2927 2971 2973 2995 2998", "structure_Å": "Nb1 0.00 0.00 0.97; C2 -1.00 2.85 1.61; H3 -1.68 3.69 1.85; H4 0.01 3.31 1.50; H5 -0.92 2.21 2.51; C6 -1.99 -0.55 1.92; H7 -1.70 -1.41 2.55; H8 -2.20 0.33 2.56; H9 -3.01 -0.85 1.55; C10 0.97 -0.20 2.97; H11 0.32 0.27 3.73; H12 1.07 -1.26 3.24; H13 1.97 0.26 3.03; Si(s) -0.08 0.23 -1.60; Nb(s) -2.46 -0.69 -0.61; Nb(s) 0.69 2.79 -0.69; Si(s) 1.73 -1.31 -0.64; Si(s) -0.54 -2.43 -0.02; Si(s) 2.52 1.15 -0.04; Si(s) -1.72 1.84 0.11"}}, "notes_on_the_results": {"doubts": ["Nb(CH3)3* moves an atom of the slab by 0.84 Å, so it doesn't simply lie on the face as that was cut.", "Nb(CH3)2* is 0.18 eV higher in rev-vdW-DF2 in the lowest pose found with no bond past the usual limit."]}, "run_times": ["a search for a fragment's poses with the learned potential PET-MAD (100 atoms): 581 s on 16 vCPUs (AMD EPYC).", "a search for a step's saddles with the learned potential PET-MAD (100 atoms): 1,159 s on 16 vCPUs (AMD EPYC).", "rev-vdW-DF2 search for a saddle and its ends in our DFT code, with the learned potential PET-MAD choosing the steps, 2 runs (100 atoms): 1,497 to 1,570 s each on 16 vCPUs (AMD EPYC, Intel Xeon).", "rev-vdW-DF2 relaxation of a slab in our DFT code (87 atoms): 33 s on 16 vCPUs (AMD EPYC).", "rev-vdW-DF2 single point on a slab in our DFT code, with a search for lower electronic states, 3 runs (87 to 100 atoms): 16 to 274 s each on 16 vCPUs (AMD EPYC).", "r²SCAN+rVV10 single point on a slab in our DFT code, with a search for lower electronic states, 2 runs (87 to 100 atoms): 89 to 138 s each on 16 vCPUs (AMD EPYC).", "optB88-vdW single point on a slab in our DFT code, with a search for lower electronic states, 2 runs (87 to 100 atoms): 48 to 66 s each on 16 vCPUs (AMD EPYC).", "RPBE single point on a slab in our DFT code, with a search for lower electronic states, 2 runs (87 to 100 atoms): 24 to 77 s each on 16 vCPUs (AMD EPYC, Intel Xeon).", "searches for saddles and their ends with a learned potential, and not DFT (100 atoms): 32 s on one shared H100.", "rev-vdW-DF2 force constants of an adsorbate by finite differences in our DFT code, 3 runs (100 atoms): 351 to 875 s each on 16 vCPUs (AMD EPYC, Intel Xeon)."]}